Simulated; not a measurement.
{"formula": "Sr2Zn12Al5", "space_group": "R-3m", "property": "optical response and colour of a metal", "method": {"name": "r²SCAN", "program": "dft", "known_error": "In our tests on 21 metals, its reflectance near 633 nm missed the measured one by 4 percentage points in the median, but by 19 to 28 in copper, TiN and AuAl₂, and in an earlier test by 38 in VN."}, "notes": ["The spectrum is that of independent particles, without local fields or spin–orbit coupling. The free electrons' damping isn't calculated, but taken as 0.1 eV. The transitions between bands are smeared by 0.1 eV, and their lifetimes, which would smooth peaks and dips, are left out.", "A reflectance is a flat surface's at normal incidence, and the colour is that of its mirror reflection in daylight. They and ε are means over polarisations. The film is free-standing and has that mean ε, and the sunlight is AM1.5G. The sphere is far smaller than the wavelength, and a value for a range is a mean over photon energy.", "The lowest plasmon is taken as the first energy at which ε₁ rises through zero with an ε₂ under 2, or under 5 if that zero is sharp. The strongest peak of energy loss can lie far higher. Over 8 eV ε₁ often grazes zero, so the plasmon can be many eV wide, and another zero could have counted. Its energy hasn't been tested against measurement."], "structure": {"cell": {"a": 9.145, "c": 13.376}, "sites": [["Sr", "6c", 0, 0, 0.3375], ["Zn", "18f", 0.2916, 0, 0], ["Zn", "18h", 0.1643, 0.8357, 0.4891], ["Al", "6c", 0, 0, 0.0978], ["Al", "9d", 0.5, 0, 0.5]], "relaxed_in": "r²SCAN", "starting_structure": "a calculated one from the Alexandria database"}, "values": {"unscreened_plasma_energy_of_free_electrons_eV": 4.42, "polarisation_of_plasmon_and_onset": "none, as they are those of the mean ε", "lowest_plasmon_eV": 12.75, "interband_onset_eV": null, "reflectance_percent": {"450 nm": 75, "550 nm": 75, "633 nm": 74, "650 nm": 73}, "permittivity_at_633_nm": {"ε1": -20, "ε2": 42}, "interband_ε2": {"0.5 eV": 98, "0.75 eV": 58, "1 eV": 63, "1.25 eV": 58, "1.5 eV": 59, "2 eV": 40, "3 eV": 15, "5 eV": 3.3}, "plasmonic_quality_−ε1/ε2_at_633_nm": 0.49, "colour_CIELAB": {"L*": 89, "a*": -1, "b*": 0, "C*": 1}, "sunlight_absorbed_by_an_opaque_piece_percent": 27, "daylight_through_a_10_nm_film_percent": 10, "width_of_hyperbolic_range_eV": 0.0, "absorption_of_a_small_sphere_in_water_um2_per_um3": {"400 to 700 nm": 7.5, "700 to 1350 nm": 2.4}, "mean_interband_ε2_from_800_to_2500_nm": 63}, "ground_state": {"method": "r²SCAN", "program": "dft", "energy_above_hull_meV_per_atom": 45, "magnetic_order": "none"}, "notes_on_the_results": {"notes": ["The free electrons' plasma energy is 4.42 eV (4.4 across c and 4.5 along c). The mean ε₁ first rises through zero at 0.83 eV, but with an ε₂ of 60 that is too damped to count as a plasmon. The lowest zero that is sharp, or has little loss, is the plasmon at 12.75 eV.", "The mean ε₂ of the transitions between bands is already over 1 at 0.3 eV, the lowest energy that is looked at, so no onset is given. A clear window, in which it stays under 1 just above the plasmon, is looked for only where the plasmon lies under 5 eV.", "The absorption of a small sphere of it in water has no strong, clear peak between 0.5 and 5 eV, but rises to 91 μm² per μm³ by 5 eV. The sphere's plasmon needs ε₁ near −3.5 and a small ε₂.", "From 1.31 eV to 1.41 eV, ε₁ is negative for one polarisation and positive for another, and that is the widest of several such stretches. But to count as hyperbolic it has to be larger in size than ε₂ in both, and no such range is 0.05 eV wide. Within that stretch it comes nearest at 1.38 eV, where ε is −2.2 + 60i across c and 2.7 + 63i along c."]}, "run_times": {"this_property": ["r²SCAN single point with independent-particle optics (19 atoms, 200 k-points, 198 bands, k·p interpolation between the k-points): 3.2 min on 4 vCPUs (AMD EPYC)."]}}